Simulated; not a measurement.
{"material": "amorphous SiO₂/largely crystalline HfO₂ with an oxide layer of 50% Ta and 50% Y", "family": "dipole layers between amorphous silica and largely crystalline hafnia", "design": {"dopant": "Y", "codopant": "Ta", "share": 50}, "added_cations_1e14_per_cm2": {"Ta": 3.63, "Y": 3.63}, "method": "Learned potentials made this structure. NEP89 quenched the two films, and PET-MAD relaxed them, and then, with every mass set to 25 u, melted the middle of the stack at 5000 K, held it at 3200 K for 4.5 ps, cooled it to 1400 K in 9 ps and then to 100 K, and relaxed it. r²SCAN at 500 eV (PAW, Γ point, dipole correction) then relaxed it for up to 12 steps, towards 0.12 eV/Å. Atoms tagged 0 stayed where the potentials put them, and those tagged 2 moved as one body. The undoped stacks' and crystalline oxides' values were calculated beforehand in the DFT code, with the same PAW files. A threshold shift is the vacuum step of a blank, which is the same stack with a layer of HfO₂, less this stack's.", "check_against_measurements": "This method missed its check: for six elements, differences between mean shifts were 0.32 V off, where 0.25 was allowed and predicting no change gives 0.44. That supports a large change's direction, and not its size. The other quantities are unchecked. Measured with Y alone, in other stacks: −0.14 V for 0.1 nm of its oxide, and −0.22 V for 0.7 nm (Zheng et al., IEEE Transactions on Electron Devices, 2022).", "limits": "There is no silicon channel, gate metal or fixed charge, and the layer was put at the interface by hand. The potentials have no explicit long-range electrostatics. PET-MAD's energies favour large dipoles more than r²SCAN's do, so it probably exaggerates differences between layers. The slab's free faces can set its gap. The melt's height is fixed by an assumed volume for each oxide, which the added thickness mostly repeats.", "note": "This is one small glass. Its step scatters from glass to glass by 0.6 to 1.2 V, depending on the layer, so only the mean of many is a prediction. A state's shares are as the DFT code divides it among the atoms, and another division would give other shares.", "zero_of_the_shifts": "The blank only adds HfO₂ to HfO₂, which should shift nothing, yet its vacuum step lies 0.26 ± 0.05 V from that of the stack with no layer, for an unknown cause. So the zero of these shifts is unsure by about that much, and those from the blank were mostly more negative than the measured ones. This layer's mean shift is negative from the blank and positive from the stack with no layer, so the calculation doesn't show which way it moves a threshold.", "threshold_shift_of_all_cells_V": {"mean": -0.255, "standard_error": 0.076, "cells": 125, "mean_from_the_stack_with_no_layer": 0.014}, "r2SCAN": {"vacuum_step_hafnia_less_silica_eV": -2.832, "slab_gap_eV": 3.384, "highest_filled_state_shares": {"O": 0.95, "Si": 0.03, "Hf": 0.0, "Y": 0.02, "Ta": 0.0}, "lowest_empty_state_shares": {"O": 0.39, "Si": 0.0, "Hf": 0.6, "Y": 0.0, "Ta": 0.0}, "threshold_shift_V": 1.417, "largest_force_left_eV_per_angstrom": 0.118, "dopants": {"Ta": {"effective_coordination_number": 4.52, "oxygen_bond_angstrom": 1.908, "share_of_its_oxygens_on_Si": 0.22, "share_of_its_oxygens_on_Hf": 0.44}, "Y": {"effective_coordination_number": 5.11, "oxygen_bond_angstrom": 2.27, "share_of_its_oxygens_on_Si": 0.53, "share_of_its_oxygens_on_Hf": 0.24}}, "Si_O_Si_bridges": 42, "oxygens_on_one_Si": 12, "O_O_bonds": 0}, "structure_from_the_learned_potentials": {"cell_angstrom": [10.5, 10.5, 29.0], "elements": "O O O O O Si Si O Si Si Si O Si Si O O O Si O Si Si O O Si Si Si O O O O O Si O O O O O O O O Si O O O Si O O O O O O O O Si O O O Si Si O Si Si Si O Si O Si O O O O O Hf O O O Hf O Hf O O O O O O O Hf O O O Hf Hf O O O O Hf O O O O O O Hf Hf O Hf O Hf O O Hf O O Hf Hf O O Hf O Hf O Hf O Hf O Hf O O Hf O Hf O O Hf O O O O O O O Hf Hf O O O Y O O O Y O O Ta O O Ta O Y Y Ta O O Ta O O O", "tags": "101011000000111100101101001100010011001110100001010111001011010010110110211222221212112212212221212111111112222111222112211211122212121221211211111111111111111111111111", "positions_angstrom": [[2.404, 6.688, 12.392], [6.463, 9.793, 5.011], [10.109, 7.206, 11.281], [7.145, 3.904, 5.391], [7.283, 3.927, 14.476], [9.459, 0.842, 8.828], [5.062, 9.721, 5.849], [4.737, 3.018, 5.935], [2.286, 0.317, 5.928], [1.471, 7.931, 7.197], [6.609, 5.971, 8.284], [3.157, 4.156, 7.665], [0.594, 6.044, 15.133], [9.65, 5.66, 11.195], [1.384, 8.274, 8.794], [2.864, 4.176, 12.436], [5.326, 6.929, 7.909], [5.747, 4.28, 6.126], [5.802, 5.0, 12.453], [3.699, 2.698, 7.124], [1.442, 9.644, 9.714], [4.484, 1.332, 10.726], [3.79, 0.089, 5.292], [6.013, 3.676, 13.522], [8.681, 3.822, 5.959], [6.807, 9.943, 8.278], [10.419, 10.293, 9.592], [5.798, 10.116, 12.109], [4.597, 8.189, 5.739], [6.177, 4.528, 7.677], [0.676, 4.201, 8.303], [3.475, 1.485, 9.506], [8.748, 3.639, 7.579], [8.982, 10.395, 5.071], [3.229, 9.56, 16.913], [6.64, 5.782, 9.887], [1.889, 9.407, 6.64], [8.011, 6.479, 7.563], [9.711, 2.295, 9.533], [7.824, 0.622, 8.837], [2.159, 4.125, 8.962], [4.516, 2.015, 8.343], [4.647, 3.827, 14.376], [9.978, 0.842, 7.288], [9.97, 1.032, 5.672], [5.452, 10.163, 7.388], [8.366, 7.775, 5.248], [2.397, 2.701, 9.723], [2.732, 6.909, 6.945], [2.609, 0.171, 9.123], [0.962, 0.732, 5.064], [3.54, 2.165, 16.166], [5.993, 2.263, 12.704], [1.991, 5.3, 11.656], [9.45, 2.54, 5.312], [2.49, 1.681, 6.802], [6.053, 7.498, 11.733], [7.912, 9.303, 5.59], [6.621, 8.993, 11.288], [6.438, 9.14, 9.657], [9.066, 6.73, 6.303], [6.661, 6.006, 11.483], [4.341, 6.862, 6.6], [4.889, 5.607, 5.695], [5.008, 1.039, 12.21], [9.337, 5.275, 5.621], [9.723, 3.752, 8.84], [8.151, 9.008, 11.78], [0.046, 7.358, 6.633], [2.348, 5.305, 10.047], [9.22, 4.928, 9.825], [7.828, 9.237, 7.223], [9.484, 9.436, 22.449], [4.007, 5.905, 20.199], [1.753, 4.96, 14.789], [0.097, 0.686, 22.17], [6.816, 7.685, 23.54], [5.664, 2.436, 23.98], [4.225, 2.434, 22.46], [2.856, 9.427, 23.922], [6.692, 9.151, 19.465], [0.412, 5.936, 23.986], [1.156, 0.416, 18.24], [5.665, 5.939, 23.98], [3.688, 8.034, 14.632], [1.163, 4.186, 18.425], [6.817, 4.186, 23.546], [2.855, 5.93, 23.934], [3.726, 0.908, 18.417], [0.098, 4.184, 22.173], [9.482, 2.436, 22.452], [2.695, 7.613, 19.82], [2.819, 0.684, 21.975], [5.345, 4.184, 22.164], [2.856, 2.426, 23.938], [1.688, 7.272, 18.01], [9.483, 5.936, 22.448], [1.84, 0.464, 14.84], [0.413, 2.433, 23.989], [9.136, 0.797, 18.4], [3.975, 2.518, 20.37], [3.901, 4.157, 18.37], [9.106, 4.052, 18.2], [5.124, 2.506, 18.688], [0.121, 5.89, 18.567], [4.144, 6.12, 16.4], [10.172, 9.514, 18.541], [5.346, 7.682, 22.154], [4.228, 5.932, 22.459], [2.822, 7.672, 21.974], [8.104, 2.44, 23.918], [7.896, 7.609, 19.923], [9.102, 9.533, 20.298], [6.697, 6.018, 19.64], [1.565, 7.681, 23.559], [1.563, 4.181, 23.565], [8.072, 4.186, 21.961], [1.45, 5.982, 20.171], [5.112, 5.76, 18.252], [8.072, 0.69, 21.96], [6.813, 0.686, 23.543], [9.223, 5.766, 20.292], [2.428, 0.495, 19.944], [8.104, 9.436, 23.91], [2.553, 4.172, 19.904], [1.436, 2.303, 20.0], [7.742, 0.764, 19.82], [2.82, 4.174, 21.981], [0.414, 9.434, 23.987], [4.229, 9.432, 22.452], [9.155, 2.473, 20.294], [1.565, 0.682, 23.561], [6.282, 0.86, 18.325], [0.1, 7.686, 22.165], [7.847, 4.171, 19.803], [5.665, 9.436, 23.973], [8.104, 5.94, 23.912], [7.877, 8.09, 14.326], [8.074, 7.684, 21.958], [4.276, 7.712, 18.326], [3.942, 9.478, 20.236], [5.343, 0.686, 22.158], [0.051, 2.434, 18.479], [5.029, 9.714, 18.281], [1.342, 9.208, 19.951], [6.056, 9.253, 16.561], [6.62, 2.552, 20.1], [8.045, 4.727, 16.287], [3.716, 0.898, 13.161], [0.091, 9.164, 13.416], [7.132, 6.642, 16.892], [2.75, 2.729, 14.104], [10.008, 6.442, 13.993], [10.148, 5.663, 16.445], [9.368, 7.989, 12.911], [1.878, 9.436, 11.224], [6.435, 4.076, 17.946], [3.06, 7.706, 16.398], [9.101, 9.207, 16.758], [2.303, 9.32, 13.249], [3.747, 5.833, 13.881], [7.596, 8.331, 16.124], [9.415, 7.593, 18.623], [1.384, 7.442, 15.5], [2.268, 0.927, 16.558], [0.808, 2.209, 16.629], [8.203, 5.812, 12.011], [0.404, 4.816, 11.778]]}, "structure_after_r2SCAN": {"cell_angstrom": [10.5, 10.5, 29.0], "elements": "O O O O O Si Si O Si Si Si O Si Si O O O Si O Si Si O O Si Si Si O O O O O Si O O O O O O O O Si O O O Si O O O O O O O O Si O O O Si Si O Si Si Si O Si O Si O O O O O Hf O O O Hf O Hf O O O O O O O Hf O O O Hf Hf O O O O Hf O O O O O O Hf Hf O Hf O Hf O O Hf O O Hf Hf O O Hf O Hf O Hf O Hf O Hf O O Hf O Hf O O Hf O O O O O O O Hf Hf O O O Y O O O Y O O Ta O O Ta O Y Y Ta O O Ta O O O", "tags": "101011000000111100101101001100010011001110100001010111001011010010110110211222221212112212212221212111111112222111222112211211122212121221211211111111111111111111111111", "positions_angstrom": [[2.375, 6.66, 12.391], [6.463, 9.793, 5.011], [10.07, 7.19, 11.24], [7.145, 3.904, 5.391], [7.246, 3.827, 14.409], [9.452, 0.836, 8.823], [5.062, 9.721, 5.849], [4.737, 3.018, 5.935], [2.286, 0.317, 5.928], [1.471, 7.931, 7.197], [6.609, 5.971, 8.284], [3.157, 4.156, 7.665], [0.537, 5.971, 15.068], [9.628, 5.636, 11.169], [1.371, 8.265, 8.791], [2.838, 4.152, 12.407], [5.326, 6.929, 7.909], [5.747, 4.28, 6.126], [5.786, 4.932, 12.415], [3.699, 2.698, 7.124], [1.416, 9.635, 9.691], [4.461, 1.276, 10.701], [3.79, 0.089, 5.292], [5.97, 3.593, 13.465], [8.681, 3.822, 5.959], [6.807, 9.943, 8.278], [10.397, 10.278, 9.593], [5.713, 10.029, 12.11], [4.597, 8.189, 5.739], [6.177, 4.528, 7.677], [0.676, 4.201, 8.303], [3.457, 1.471, 9.482], [8.748, 3.639, 7.579], [8.982, 10.395, 5.071], [3.136, 9.457, 16.87], [6.644, 5.764, 9.881], [1.889, 9.407, 6.64], [8.011, 6.479, 7.563], [9.717, 2.286, 9.531], [7.817, 0.619, 8.847], [2.158, 4.12, 8.949], [4.516, 2.015, 8.343], [4.607, 3.757, 14.321], [9.978, 0.842, 7.288], [9.97, 1.032, 5.672], [5.452, 10.163, 7.388], [8.366, 7.775, 5.248], [2.396, 2.699, 9.715], [2.732, 6.909, 6.945], [2.576, 0.166, 9.112], [0.962, 0.732, 5.064], [3.466, 2.066, 16.099], [5.955, 2.173, 12.674], [1.966, 5.28, 11.63], [9.45, 2.54, 5.312], [2.49, 1.681, 6.802], [6.027, 7.446, 11.728], [7.912, 9.303, 5.59], [6.57, 8.947, 11.268], [6.421, 9.122, 9.648], [9.066, 6.73, 6.303], [6.645, 5.964, 11.468], [4.341, 6.862, 6.6], [4.889, 5.607, 5.695], [4.95, 0.964, 12.185], [9.337, 5.275, 5.621], [9.726, 3.736, 8.829], [8.1, 8.995, 11.763], [0.046, 7.358, 6.633], [2.341, 5.304, 10.035], [9.201, 4.906, 9.812], [7.828, 9.237, 7.223], [9.345, 9.314, 22.371], [3.894, 5.788, 20.132], [1.699, 4.89, 14.745], [-0.042, 0.565, 22.092], [6.677, 7.564, 23.462], [5.526, 2.314, 23.901], [4.086, 2.313, 22.382], [2.717, 9.306, 23.844], [6.592, 9.025, 19.379], [0.273, 5.815, 23.907], [1.055, 0.302, 18.164], [5.526, 5.818, 23.901], [3.652, 7.949, 14.605], [1.064, 4.071, 18.358], [6.678, 4.065, 23.467], [2.716, 5.809, 23.855], [3.632, 0.806, 18.34], [-0.041, 4.063, 22.095], [9.343, 2.315, 22.374], [2.585, 7.499, 19.744], [2.68, 0.563, 21.896], [5.206, 4.063, 22.086], [2.717, 2.305, 23.86], [1.6, 7.149, 17.941], [9.344, 5.815, 22.37], [1.766, 0.351, 14.788], [0.274, 2.312, 23.911], [9.033, 0.686, 18.321], [3.861, 2.397, 20.292], [3.802, 4.045, 18.299], [9.018, 3.933, 18.13], [5.025, 2.398, 18.613], [0.032, 5.782, 18.491], [4.094, 6.021, 16.328], [10.069, 9.405, 18.46], [5.207, 7.561, 22.076], [4.089, 5.811, 22.381], [2.683, 7.551, 21.896], [7.965, 2.318, 23.839], [7.797, 7.494, 19.841], [8.992, 9.424, 20.221], [6.594, 5.912, 19.557], [1.426, 7.56, 23.481], [1.424, 4.06, 23.487], [7.934, 4.064, 21.882], [1.339, 5.87, 20.104], [5.011, 5.641, 18.178], [7.933, 0.569, 21.882], [6.674, 0.565, 23.465], [9.104, 5.643, 20.223], [2.326, 0.379, 19.858], [7.965, 9.315, 23.832], [2.445, 4.058, 19.826], [1.326, 2.18, 19.923], [7.645, 0.654, 19.738], [2.681, 4.052, 21.903], [0.275, 9.312, 23.908], [4.09, 9.311, 22.373], [9.037, 2.354, 20.221], [1.426, 0.561, 23.483], [6.183, 0.747, 18.263], [-0.038, 7.565, 22.087], [7.737, 4.06, 19.719], [5.526, 9.314, 23.895], [7.966, 5.818, 23.834], [7.77, 7.986, 14.248], [7.936, 7.562, 21.88], [4.184, 7.596, 18.264], [3.833, 9.367, 20.164], [5.204, 0.565, 22.08], [-0.043, 2.321, 18.398], [4.938, 9.604, 18.201], [1.239, 9.09, 19.878], [5.946, 9.132, 16.489], [6.51, 2.443, 20.026], [7.996, 4.613, 16.211], [3.653, 0.853, 13.13], [0.025, 9.114, 13.399], [7.09, 6.534, 16.804], [2.694, 2.671, 14.049], [9.946, 6.385, 13.945], [10.095, 5.575, 16.383], [9.309, 7.946, 12.863], [1.845, 9.41, 11.203], [6.349, 3.971, 17.879], [2.995, 7.607, 16.342], [9.003, 9.081, 16.694], [2.243, 9.218, 13.205], [3.739, 5.768, 13.837], [7.501, 8.229, 16.038], [9.34, 7.482, 18.575], [1.323, 7.376, 15.44], [2.187, 0.832, 16.489], [0.724, 2.113, 16.566], [8.186, 5.787, 12.001], [0.386, 4.808, 11.763]]}, "run_times": ["melt and quench of 2 cells with the learned potential PET-MAD, 64 runs (168 atoms): 2,266 to 6,217 s each on 4 vCPUs (AMD EPYC, Intel Xeon).", "r²SCAN relaxation, 128 runs (168 atoms): 132 to 744 s each on 16 vCPUs (AMD EPYC, Intel Xeon).", "HSE06 single point, 4 runs (168 atoms): 416 to 631 s each on 16 vCPUs (AMD EPYC)."]}